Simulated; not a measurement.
{"formula": "Li2Fe(PO4)2", "space_group": "P-1", "property": "relaxed structure and formation energy", "method": {"name": "r²SCAN+U (U = 2.5 eV on Fe)", "program": "dft", "known_error": "On oxides and halides with a U in our tests, it missed measured formation enthalpies by 0.03 eV per atom and volumes by 1% on average. Its competing phases and elements may have used any of our builds. Put on one zero, their energies agreed within 0.13 meV per atom in nine of ten, but about one magnetic run in fifty ended in another state."}, "notes": ["A learned potential took the relaxation's first steps, and DFT finished it. No distortion of lower symmetry was looked for, except any that an order of spins or orbitals brings, so the crystal may be unstable against one.", "The hull is built from a list of measured and predicted phases of these elements, in the same method. Most of those were relaxed by a learned potential and then loosely by DFT, which in a few left the potential's cell as it was.", "The energies of the metals with a U, and of O₂, F₂ and Cl₂, each have a shift that is fitted to measured formation enthalpies.", "A label such as O1 counts that element's sites, in the structure's order.", "The formation energy is relative to bcc Li, Fe's fitted energy, black P (measured enthalpies usually start from red P or else from white P, which lies higher) and O₂'s fitted energy.", "Its gap is called direct or indirect in the zone of the magnetic cell, which is twice as large as the crystal's primitive cell and folds its bands.", "In our tests on oxides, the gap in r²SCAN with a U missed measured ones by 0.5 eV on average, and was about as often too wide as too narrow.", "r²SCAN+U can choose the wrong magnetic order, or give one to a crystal that really has none."], "values": {"formation_energy_eV_per_atom": -2.259, "energy_above_hull_meV_per_atom": 80, "band_gap_eV": 1.47, "gap_is_direct": true, "least_direct_gap_eV": 1.47, "density_g_per_cm3": 3.01, "volume_Å3_per_atom": 11.01, "magnetic_order": "antiferromagnetic", "kind_of_order_is_decided_in_this_method": true, "net_moment_μB_per_formula_unit": 0.0, "dimensions_of_bonding": 3, "is_polar": false, "nearest_neighbours_Å": {"P–O": 1.53, "Li–O": 1.91, "Fe–O": 2.01}, "neighbours": {"Li": "4 O (1 at 1.91, 1 at 1.97 and 2 at 1.98 Å) [LiO₄, with angles of 96 to 134°]", "Fe": "6 O (4 at 2.01 and 2 at 2.05 Å) [FeO₆ octahedron]", "P": "4 O (1 at 1.53, 2 at 1.54 and 1 at 1.55 Å)", "O1, O2 and O4": "1 P at 1.53 to 1.54 Å, 1 Li at 1.97 to 1.98 Å and 1 Fe at 2.01 to 2.05 Å", "O3": "1 P at 1.55 Å and 1 Li at 1.91 Å"}, "shortest_distances_of_other_pairs_Å": {"Li–Fe": 3.4, "Li–Li": 3.85}, "lowest_mixture_of_other_formulas": [{"formula": "LiFeP2O7", "space_group": "P2_1", "share_of_atoms": 0.423, "formation_energy_eV_per_atom": -2.387, "structure_is_from": "the Materials Project"}, {"formula": "Li3Fe2(PO4)3", "space_group": "P2_1/c", "share_of_atoms": 0.385, "formation_energy_eV_per_atom": -2.391, "structure_is_from": "the Materials Project"}, {"formula": "Li3PO4", "space_group": "Pmn2_1", "share_of_atoms": 0.154, "formation_energy_eV_per_atom": -2.662, "structure_is_from": "the Materials Project"}, {"formula": "O2", "share_of_atoms": 0.038}], "energy_above_that_mixture_meV_per_atom": 80}, "structure": {"cell": {"a": 4.89, "b": 4.875, "c": 6.939, "alpha": 83.46, "beta": 89.16, "gamma": 60.64}, "sites": [["Li", "2i", 0.3061, 0.3878, 0.7152], ["Fe", "1a", 0, 0, 0], ["P", "2i", 0.3526, 0.2808, 0.2401], ["O", "2i", 0.0676, 0.6045, 0.167], ["O", "2i", 0.3269, 0.009, 0.1662], ["O", "2i", 0.3292, 0.2597, 0.4633], ["O", "2i", 0.3374, 0.7325, 0.8187]], "relaxed_in": "r²SCAN+U (U = 2.5 eV on Fe)", "before_relaxation": {"source": "a calculated one from the Alexandria database", "space_group": "P-1", "cell": {"a": 4.946, "b": 4.95, "c": 7.056, "alpha": 84.14, "beta": 89.68, "gamma": 60.5}, "sites": [["Li", "2i", 0.3052, 0.3874, 0.7141], ["Fe", "1a", 0, 0, 0], ["P", "2i", 0.3545, 0.2819, 0.2383], ["O", "2i", 0.0704, 0.6041, 0.1654], ["O", "2i", 0.3254, 0.0125, 0.1656], ["O", "2i", 0.3341, 0.2658, 0.4589], ["O", "2i", 0.3353, 0.7353, 0.8206]]}}, "notes_on_the_results": {"notes": ["Through its 4 O, Li shares corners with 3 Fe and 4 P. Through its 6 O, Fe shares corners with 6 Li and 6 P. Through its 4 O, P shares corners with 4 Li and 3 Fe.", "Another structure of this formula, one from the Materials Project in space group P1, lies 21 meV per atom above the crystal.", "Occupations of the d shells' natural orbitals, out of 1 for each spin, with U = 2.5 eV on Fe: Fe, majority 1.00 × 2, 0.99 × 3 and minority 0.23, 0.22, 0.10, 0.07 × 2."]}, "run_times": {"relaxation_and_ground_state": ["The learned potential PET-OMat, first guess at the structure, which DFT may not use (13 atoms): 10 s on 4 vCPUs (Intel Xeon).", "r²SCAN+U single point, 7 runs (13 atoms): from 11 s (48 k-points, light settings) to 26 s (75 k-points, spin-polarised) on 4 vCPUs (Intel Xeon), summing to 1.9 min.", "r²SCAN+U single point, 9 runs (spin-polarised): from 5 s (26 atoms, 24 k-points, light settings) to 31 s (26 atoms, 144 k-points) on 16 vCPUs, summing to 88 s.", "r²SCAN+U relaxation, 3 runs (spin-polarised): from 13 s (13 atoms, 75 k-points, 7 steps) to 23 s (26 atoms, 36 k-points, 8 steps) on 16 vCPUs (Intel Xeon), summing to 53 s.", "r²SCAN+U single point with band energies, 2 runs (26 atoms, 144 k-points, spin-polarised): 41 s (bands at 15 k-points) and 45 s (bands at 100 k-points) on 16 vCPUs (Intel Xeon).", "Together these used 69 vCPU-minutes."]}}